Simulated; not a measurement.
{"formula": "Mn2PtTe6", "space_group": "P-31m", "property": "plasma frequency and Fermi velocity", "method": {"name": "r²SCAN+rVV10", "program": "The DFT code and BoltzTraP2 26.3.1", "known_error": "In our tests on 28 metals, its plasma frequencies missed the measured ones by 13% in the median and were mostly too high, most of all in the magnets Fe and FeSn, at 1.7 and 2.6 times the measured."}, "notes": ["BoltzTraP2 interpolated the bands from 810 irreducible k-points. The sums over the Fermi surface are at 300 K, without spin–orbit coupling. The plasma frequency is Drude's, unscreened. All electrons are taken to have one mean free path λ, which isn't calculated. Correlations that make electrons heavier are left out.", "These are the figures of the magnetic order that is given, and can change much with that order.", "The remaining notes are on the crystal's structure and ground state.", "r²SCAN+rVV10 can give a metal moments that are too large, or that the real one lacks, and can choose the wrong order."], "values": {"plasma_frequency_eV": 2.99, "rms_fermi_velocity_1e5_m_per_s": 4.7, "resistivity_times_mean_free_path_1e-16_ohm_m2": 28.4, "lowest_plasma_frequency_eV": 2.83, "highest_plasma_frequency_eV": 3.28, "resistivity_times_mean_free_path_along_best_axis_1e-16_ohm_m2": 25.0, "resistivity_times_mean_free_path_along_worst_axis_1e-16_ohm_m2": 30.6, "spin_polarisation_of_current_percent": 43}, "structure": {"cell": {"a": 6.888, "c": 5.726}, "sites": [["Mn", "2c", "1/3", "2/3", 0], ["Pt", "1a", 0, 0, 0], ["Te", "6k", 0.3302, 0, 0.2535]], "relaxed_in": "r²SCAN+rVV10", "starting_structure": "a calculated one from the Alexandria database"}, "ground_state": {"method": "r²SCAN+rVV10", "program": "dft", "energy_above_hull_meV_per_atom": 28, "magnetic_order": "ferromagnetic"}, "notes_on_the_results": {"notes": ["The plasma frequency is 2.83 eV in the ab plane and 3.28 along c, with a root mean square of 2.99.", "The resistivity times λ is 30.6 × 10⁻¹⁶ Ω m² in the ab plane and 25.0 along c, with a harmonic mean of 28.4.", "The mean plasma frequency is 2.53 eV for the majority spin and 1.60 eV for the minority spin, which add in squares. In these sums the two spins have 0.34 and 0.06 states per eV and atom, with root-mean-square velocities of 4.34 and 6.28 × 10⁵ m/s. With one relaxation time, the current's spin polarisation is 43%, in favour of the majority spin."]}, "run_times": {"this_property": ["r²SCAN+rVV10 single point with band energies, 8 runs (9 atoms, 441 k-points, spin-polarised): from 16 s (bands at 52 k-points) to 41 s (bands at 320 k-points) on 16 vCPUs (AMD EPYC), summing to 4.0 min.", "BoltzTraP2, band interpolation and Boltzmann transport, 4 runs (9 atoms): from 6 s (10 bands, 52 irreducible k-points) to 13 s (12 bands, 810 irreducible k-points) on 4 vCPUs (AMD EPYC), summing to 39 s.", "Together these used 67 vCPU-minutes."]}}